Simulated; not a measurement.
{"formula": "UPu2S5", "space_group": "Pnma", "property": "orbital make-up of the electronic states", "method": {"name": "r²SCAN, with Löwdin's projections of the states", "program": "our DFT code", "known_error": "In our tests on 61 crystals, our DFT code and VASP agreed within 0.05 eV on a centre and 1 point on a share nine times in ten, but another choice of orbitals often changes a share by 10 to 60% of itself, and typically moves a centre by 0.1 eV, or by 0.3 for an early metal's d and 0.7 for a metal's p."}, "notes": ["Our DFT code projects the states on free atoms' orbitals, made orthogonal by Löwdin's method, and our own script averages over energy, so counts and shares are approximate.", "A shell's centre is the mean energy of the middle 80% of its filled states, over all its element's atoms, and its marks are the means around their 10% and 90% points. Its count includes its share of the bonds, so a formally empty shell has one too.", "Energies are from the Fermi level, and states are counted down to −12 eV, or −17 for U 6d, Pu 6d and S 3p. A shell may have gaps between its marks, so its centre is a mean and needn't be a level. Weight in a distant band can pull a mark far out, and the centre too.", "In reality the 5f states of U and Pu are much changed by spin–orbit coupling and by correlation, which are left out, so their figures are only a rough guide.", "Densities of states are of both spins, and are converged to about 5%, except beside narrow peaks and in dips. Those at the Fermi level are averaged over about 0.1 eV, so beside a steep edge they take in its tail.", "The rest of the states lies in shells that aren't named, such as most elements' outer s, or in no orbital, as between the atoms. Most metals' empty p shells aren't projected on, so their neighbours' counts and shares take in part of that weight.", "The d shells of U and Pu are wide enough to take in part of the neighbours' states, so their weight in the filled states and at the Fermi level can be too high.", "The remaining notes are on the crystal's structure and ground state.", "A partly filled 5f shell has several states in r²SCAN, and a calculation can end in one that is up to 0.1 eV per atom above the lowest, with another gap and another ranking of the magnetic orders.", "The ground state's moments on uranium and plutonium are the spins alone, without the orbital moments that spin–orbit coupling brings. The real moments on uranium and plutonium, and their order, may be quite different, or they may vanish.", "r²SCAN puts the filled 5f levels of uranium and plutonium too high and the empty ones too low, which can close a gap, and then makes its magnetic order unreliable.", "r²SCAN can give a metal moments that are too large, or that the real one lacks, and can choose the wrong order."], "values": {"filled_shells": {"U 6d": {"electrons_per_atom": 2.4, "centre_eV": null, "lower_mark_eV": null, "upper_mark_eV": -2.4}, "U 5f": {"electrons_per_atom": 2.8, "centre_eV": -1.32, "lower_mark_eV": -3.4, "upper_mark_eV": -0.4}, "Pu 6d": {"electrons_per_atom": 2.0, "centre_eV": null, "lower_mark_eV": null, "upper_mark_eV": -2.1}, "Pu 5f": {"electrons_per_atom": 5.3, "centre_eV": -1.22, "lower_mark_eV": -2.5, "upper_mark_eV": -0.4}, "S 3p": {"electrons_per_atom": 4.4, "centre_eV": -3.47, "lower_mark_eV": -5.1, "upper_mark_eV": -2.0}}, "states_at_the_fermi_level_per_eV_per_atom": 0.34, "mean_states_per_eV_per_atom_in_ranges_from_the_fermi_level": {"−1.5 to 0 eV": 0.82, "−0.3 to 0 eV": 0.4, "0 to 0.3 eV": 0.85, "0 to 1.5 eV": 1.05}, "shares_at_the_fermi_level_percent": {"Pu 5f": 66, "U 5f": 21, "Pu 6d": 5, "S 3p": 5, "U 6d": 2, "the rest": 1}, "states_at_the_fermi_level_per_eV_per_atom_of_its_element": {"U 6d": 0.047, "U 5f": 0.57, "Pu 6d": 0.068, "Pu 5f": 0.89, "S 3p": 0.025}}, "structure": {"cell": {"a": 11.801, "b": 8.042, "c": 7.437}, "sites": [["U", "4c", 0.0095, 0.25, 0.0711], ["Pu", "8d", 0.1753, 0.002, 0.528], ["S", "4c", 0.0015, 0.25, 0.4574], ["S", "4c", 0.1881, 0.25, 0.8345], ["S", "4c", 0.2856, 0.25, 0.3049], ["S", "8d", 0.0965, 0.5425, 0.1648]], "relaxed_in": "r²SCAN", "starting_structure": "a calculated one from the Materials Project"}, "ground_state": {"method": "r²SCAN", "program": "our DFT code", "energy_above_hull_meV_per_atom": 0, "magnetic_order": "ferromagnetic"}, "notes_on_the_results": {"notes": ["Part of U 6d lies far down, among the s bands, which pull its lower mark down to −13.1 eV, and can pull its centre too, which comes out at −5.44 eV, so neither is given as a value.", "Part of Pu 6d lies far down, among the s bands, which pull its lower mark down to −13.1 eV, and can pull its centre too, which comes out at −5.54 eV, so neither is given as a value.", "Within 1.5 eV of the Fermi level the density of states, per eV and atom and averaged over about 0.1 eV, is highest (2.11) at +1.35 eV. Unaveraged, it is under 0.002, as in a gap or a very light band, from about −1.07 to −0.83 eV.", "The remaining notes are on the crystal's structure and ground state.", "Spin–orbit coupling takes the ground state's density of states at the Fermi level from 0.34 to 0.50 per eV per atom."]}, "run_times": {"this_property": ["Our DFT code, r²SCAN single point with density of states (32 atoms, 75 k-points, 432-point k-mesh for the density of states, spin-polarised): 12 min on 16 vCPUs (AMD EPYC)."]}}